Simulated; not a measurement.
{"formula": "Pd3Cu3B", "space_group": "Fd-3m", "property": "electric field gradients and quadrupole couplings", "method": {"name": "r²SCAN", "program": "our DFT code", "known_error": "In our tests on 74 crystals, 83 quadrupole couplings of various elements lay typically 10% from the measured ones, and within 25% four times in five, though small ones can be far off."}, "notes": ["The gradients are for atoms at rest. Vzz is the tensor's principal value of largest size. A coupling is the size of eQVzz/h, for the isotope's tabulated quadrupole moment Q (Stone, IAEA, INDC(NDS)-0833, 2021). A site's number counts its element's sites in the structure's order.", "The gradient at Pd is what is left of large parts that cancel. In our repeats of gradients over 0.3 × 10²¹ V/m² that passed our other checks, our DFT code's and VASP's sizes differed by over a quarter at 3 of 36 sites of Pd and 12 of 55 of Pt."], "caution": "Some of these results are doubtful; see the notes after them.", "values": {"sites": {"Pd": {"Vzz_1e21_V_per_m2": -2.15, "asymmetry": 0.44, "isotope": "105Pd", "quadrupole_coupling_size_MHz": 34.3, "highest_NQR_line_MHz": 9.94}, "Cu1": {"Vzz_1e21_V_per_m2": 1.33, "asymmetry": 0.0, "Vzz_axis": "along ⟨111⟩", "isotope": "63Cu", "quadrupole_coupling_size_MHz": 7.09, "highest_NQR_line_MHz": 3.55}, "Cu2": {"Vzz_1e21_V_per_m2": -0.26, "asymmetry": 0.0, "Vzz_axis": "along ⟨111⟩", "isotope": "63Cu", "quadrupole_coupling_size_MHz": 1.36, "highest_NQR_line_MHz": 0.68}, "B": {"Vzz_1e21_V_per_m2": 0.12, "asymmetry": 0.0, "isotope": "11B", "quadrupole_coupling_size_MHz": 0.12, "highest_NQR_line_MHz": 0.06}}}, "structure": {"origin_choice": 2, "cell": {"a": 11.136}, "sites": [["Pd", "48f", 0.4279, 0.125, 0.125], ["Cu", "16c", 0, 0, 0], ["Cu", "32e", 0.2068, 0.2068, 0.2068], ["B", "16d", 0.5, 0.5, 0.5]], "relaxed_in": "r²SCAN", "starting_structure": "a measured one from the Crystallography Open Database"}, "ground_state": {"method": "r²SCAN", "program": "our DFT code", "energy_above_hull_meV_per_atom": 0, "magnetic_order": "none"}, "notes_on_the_results": {"notes": ["At Cu1, a coarser mesh of k-points changes the gradient by 7%.", "At Cu2, a coarser mesh of k-points changes the gradient by 11%.", "By Löwdin's projections, Cu1's d orbitals hold 9.81 electrons, and dxy + dx²−y² − (dxz + dyz)/2 − dz² is +0.04, with z along the axis of Vzz; Cu2's d orbitals hold 9.81 electrons, and dxy + dx²−y² − (dxz + dyz)/2 − dz² is 0.00, with z along the axis of Vzz. These counts move charge from anions to cations, so they compare only between sites with like neighbours, and to about 0.03 electron. A positive imbalance makes Vzz more positive, but uneven p orbitals, which aren't counted, often outweigh it.", "At Pd and B, a coarser mesh of k-points may change the gradient by up to a quarter, or by 0.04 × 10²¹ V/m² where it is small."]}, "run_times": {"this_property": ["Our DFT code, r²SCAN single point with electric field gradients (28 atoms, 7×7×7 k-mesh): 14 s on 16 vCPUs (AMD EPYC).", "Our DFT code, r²SCAN single point with electric field gradients (28 atoms, 6×6×6 k-mesh): 37 s on 4 vCPUs (AMD EPYC).", "Our DFT code, r²SCAN single point (28 atoms, 7×7×7 k-mesh): 21 s on 16 vCPUs (AMD EPYC).", "Together these used 12 vCPU-minutes."]}}